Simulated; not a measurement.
{"subject": "Diffusion of one Ag adatom on Ir(111) under 1.5% of biaxial compression", "series": ["Adatoms on Ir(111) under 1.5% of biaxial compression, in which the adatom changes", "Ag adatoms on Ir(111), under strain, in which the biaxial strain changes"], "substrate": "The cell has Ir₆₄ and one adatom, in 10.68 × 10.68 Å at 60°, and is 22.1 Å high. It was cut from the fcc crystal (a = 3.834 Å in r²SCAN+rVV10), with close-packed rows along x, and its lowest 32 atoms are held. The clean slab was relaxed in each semilocal method, also from one random shake, which found nothing lower by over 0.02 eV. No other reconstruction was tried, whatever the real face does.", "method": {"r²SCAN+rVV10": "Plane-wave PAW in the DFT code, with a cutoff of 570 eV (the middle of a smooth one), 3 × 3 k-points centred on Γ, Gaussian smearing of 0.15 eV extrapolated to zero, and a dipole correction. Sites and saddles were run without spin, unless a test of each found a lower magnetic state. Each site and saddle is converged to 0.03 eV/Å on DFT's own forces, and each saddle's DFT curvature along its path is negative or nearly zero, unless a doubt says otherwise. Forces had an SCF tolerance of 1e-6 eV an atom, which is looser than the default. Each energy had the default, and the program's search for lower electronic states.", "PBEsol": "Converged in the same way at its own lattice constant (-0.1%), with a cutoff of 420 eV. Its points began at r²SCAN+rVV10's, and it had no search of its own for other sites or paths.", "RPBE": "Converged in the same way at its own lattice constant (+1.4%), with a cutoff of 420 eV. Its points began at r²SCAN+rVV10's, and it had no search of its own for other sites or paths.", "search": "The learned potential PET-MAD-S v1.6.0, corrected to this case's 10 r²SCAN+rVV10 points, proposed the structures. From 6 unlike places it found 2 sites and traced 2 paths between sites, and 4 exchanges with one surface atom, of which DFT followed the lowest if it came within about 0.6 eV of the hops. Every energy here is DFT's, but which sites a saddle joins, and the stability of each point in other directions, rest on that corrected potential. An exchange that DFT didn't follow can still end far below the adatom's lowest site.", "left_out": "The energies have no zero-point or thermal part, and no spin–orbit coupling. The cell is neutral, and the surface has no defects but those named."}, "known_errors": ["No measurement on a strained, capped, alloyed or partly covered metal was compared. Against 87 measured barriers on flat faces, mostly of metals, r²SCAN+rVV10's median error is 26% (0.08 eV), more often too high than too low, which misses our mark of 20%. Between cases that share an adatom or a substrate and differ by over 0.1 eV, it has the right order in 169 of 186 pairs, with a mean error of 47% of the mean difference. The measurements have errors too, and those of different laboratories sometimes differ severalfold. On the 67 that all three have, the median errors are 25% in r²SCAN+rVV10, 26% in PBEsol and 19% in RPBE.", "Against 26 measured adsorption energies of metal atoms, nearly all on metals, r²SCAN+rVV10's median error is 26% (0.53 eV; always guessing the measured median gives 15%), and it binds too strongly in 21. That misses our mark of 10%.", "A harder search from other starts, begun on another potential, was made for 24 random cases of this sort. It changed none of 31 barriers by over 0.03 eV, and 2 more had a value in only one of the searches. Rearranged structures are only met by chance, and it met one over 0.1 eV below the usual search's lowest in 1 of those cases. In one its lowest site was 1.6 eV (20%) higher.", "In 15 random cases on flat metals, two more layers with a finer k-mesh and more vacuum changed barriers by a mean of 0.01 eV (2% of their mean size) and at most 0.03 eV, and adsorption energies by a mean of 0.04 eV (1% or less of their mean size) and at most 0.14 eV. In 1 case the larger cell gave no barrier. In one more the two cells' lowest sites were unlike structures, 2.8 eV apart.", "In 11 random cases on flat metals, a wider cell changed barriers by a mean of 0.01 eV (3% of their mean size) and at most 0.07 eV, and adsorption energies by a mean of 0.04 eV (1% of their mean size) and at most 0.11 eV. In one more the two cells' lowest sites were unlike structures, 1.1 eV apart."], "meanings": "An adsorption energy is from the clean slab and the free atom, and is negative where the atom binds. A barrier for hopping is the highest saddle on the lowest route that was found from the adatom's lowest site to a copy of it, less that site's energy. A structure counts as rearranged, and not as a site, if an atom of the slab has left its place, or if the adatom lies over 2 Å below where it would touch the slab from above (by covalent radii).", "energies_eV": {"barrier for hopping, in the easiest direction": {"r²SCAN+rVV10": 0.103, "PBEsol": 0.108, "RPBE": 0.08}, "adsorption energy": {"r²SCAN+rVV10": -2.941, "PBEsol": -2.83, "RPBE": -2.015}}, "agreement_between_methods": ["The barrier for hopping spans 0.028 eV among these 3 methods, or 29% of their mean size.", "The adsorption energy spans 0.926 eV among these 3 methods, or 36% of their mean size.", "They agree on the sign of each energy that more than one of them gives."], "rates_per_second": {"about": "At 25, 100, 250 and 400 °C, for crossing one copy of that saddle from the site that its barrier counts from, by transition-state theory with no tunnelling or recrossing. Every method takes r²SCAN+rVV10's prefactors, which treat the adatom alone, on a held slab, as a quantum harmonic oscillator. The prefactors haven't been checked against measurements, and an error of 0.1 eV in a barrier changes a rate 49-fold at 25 °C and 5.6-fold at 400 °C.", "hopping, in the easiest direction": {"prefactor": "1.3e12, 1.3e12, 1.3e12, 1.3e12 (from vibrations of 1.7, 1.7 and 4.4 THz at the site, and 2.2 and 4.4 THz across the saddle)", "note": "The barrier is under 3 kT from 100 °C in RPBE, and from 250 °C in r²SCAN+rVV10 and PBEsol. The motion is then no longer by separate hops, and the rate is only a scale.", "r²SCAN+rVV10": "2.4e10, 5.4e10, 1.3e11, 2.2e11", "PBEsol": "2.0e10, 4.6e10, 1.2e11, 2.1e11", "RPBE": "5.9e10, 1.1e11, 2.2e11, 3.3e11", "fastest_over_slowest": "3, 2.4, 1.9, 1.6"}}, "routes_in_r²SCAN+rVV10": {"barrier for hopping, in the easiest direction": "Routes of this height span the whole plane. On the corrected potential one of them has 2 moves, of 1.5 and 1.5 Å, and advances by (-1.3, -2.3) Å."}, "sites_and_saddles_in_r²SCAN+rVV10": {"lowest site": {"place": "an fcc hollow (above no atom of the second layer)", "nearest_neighbours_A": "2 Ir at 2.72, 1 Ir at 2.73", "height_over_the_clean_slab's_outermost_atom_A": 2.23, "most_displaced_atom_of_the_slab": "Ir, by 0.03 Å", "adatom's_Bader_charge_e": 0.26, "adatom's_Hirshfeld_moment_muB": 0.0, "change_in_the_work_function_eV": -0.78, "atoms_around_the_adatom_A": "Ag 0.00 0.00 0.00; Ir -1.36 -0.78 -2.23; Ir 1.36 -0.78 -2.23; Ir 0.00 1.57 -2.23; Ir 0.00 -3.09 -2.23; Ir -2.68 1.55 -2.23; Ir 2.68 1.55 -2.23"}, "saddle of the hop": {"energy_over_the_lowest_site_eV": 0.103, "place": "a bridge", "nearest_neighbours_A": "2 Ir at 2.66", "height_over_the_clean_slab's_outermost_atom_A": 2.28, "most_displaced_atom_of_the_slab": "Ir, by 0.03 Å", "adatom's_Bader_charge_e": 0.27, "adatom's_Hirshfeld_moment_muB": 0.0, "change_in_the_work_function_eV": -0.79, "adatom's_rough_share_of_the_motion_along_the_path": 0.99, "atoms_around_the_adatom_A": "Ag 0.00 0.00 0.00; Ir 0.73 1.16 -2.28; Ir -0.64 -1.21 -2.28; Ir -1.96 1.13 -2.25; Ir 2.05 -1.19 -2.26; Ir -3.30 -1.19 -2.27; Ir -0.62 3.45 -2.27"}, "other site 1": {"energy_over_the_lowest_site_eV": 0.034, "place": "an hcp hollow (above an atom of the second layer)", "nearest_neighbours_A": "3 Ir at 2.73", "height_over_the_clean_slab's_outermost_atom_A": 2.25, "most_displaced_atom_of_the_slab": "Ir, by 0.03 Å", "adatom's_Bader_charge_e": 0.26, "adatom's_Hirshfeld_moment_muB": 0.0, "change_in_the_work_function_eV": -0.78, "atoms_around_the_adatom_A": "Ag 0.00 0.00 0.00; Ir 1.35 0.78 -2.24; Ir 0.00 -1.57 -2.24; Ir -1.36 0.78 -2.24; Ir 2.68 -1.55 -2.24; Ir -2.68 -1.55 -2.24; Ir 0.00 3.09 -2.25"}}, "clean_surface": {"work_function_eV": {"r²SCAN+rVV10": 5.59, "PBEsol": 5.59, "RPBE": 5.32}, "top_layer's_d_band_centre_from_the_Fermi_level_eV": {"r²SCAN+rVV10": {"Ir": -2.44}}}, "free_atom": {"moment_muB": {"r²SCAN+rVV10": 1.0, "PBEsol": 1.0, "RPBE": 1.0}}, "run_times": ["r²SCAN+rVV10 relaxation of a bulk metal in the DFT code (1 atoms): 12 s on 8 vCPUs (AMD EPYC).", "r²SCAN+rVV10 relaxation of a clean slab (64 atoms): 509 s on 16 vCPUs (AMD EPYC).", "search for sites and paths on the learned potential PET-MAD-S v1.6.0 (65 atoms): 123 s on 8 vCPUs (Intel Xeon).", "r²SCAN+rVV10 single points that steer the search in the DFT code, 2 runs (65 atoms): 12 to 32 s each on one H100.", "search for sites and paths on the learned potential PET-MAD-S v1.6.0, corrected to the DFT points so far, 2 runs (65 atoms): 116 to 269 s each on 8 vCPUs (AMD EPYC, Intel Xeon).", "r²SCAN+rVV10 points that settle a minimum, and its search for lower states, in the DFT code, 2 runs (65 atoms): 49 s each on one H100.", "r²SCAN+rVV10 points that settle a saddle, and its search for lower states, in the DFT code (65 atoms): 52 s on one H100.", "r²SCAN+rVV10 single point of a clean slab, with the search for lower states, in the DFT code (64 atoms): 495 s on 16 vCPUs (AMD EPYC).", "r²SCAN+rVV10 states of a free atom in the DFT code (1 atoms): 38 s on 8 vCPUs (AMD EPYC).", "r²SCAN+rVV10 single points for the adatom's vibrations in the DFT code, 2 runs (65 atoms): 26 to 27 s each on one H100.", "PBEsol relaxation of a bulk metal in the DFT code (1 atoms): 8 s on 8 vCPUs (AMD EPYC).", "PBEsol relaxation of a clean slab, 2 runs (64 atoms): 13 to 184 s each on 16 vCPUs (AMD EPYC).", "PBEsol single point of a clean slab, with the search for lower states, in the DFT code (64 atoms): 207 s on 16 vCPUs (AMD EPYC).", "PBEsol states of a free atom in the DFT code (1 atoms): 9 s on 8 vCPUs (AMD EPYC).", "PBEsol points that settle a minimum, and its search for lower states, in the DFT code, 2 runs (65 atoms): 30 s each on one H100.", "PBEsol points that settle a saddle, and its search for lower states, in the DFT code (65 atoms): 35 s on one H100.", "RPBE relaxation of a bulk metal in the DFT code (1 atoms): 9 s on 8 vCPUs (AMD EPYC).", "RPBE relaxation of a clean slab, 2 runs (64 atoms): 23 to 199 s each on 16 vCPUs (AMD EPYC, Intel Xeon).", "RPBE single point of a clean slab, with the search for lower states, in the DFT code (64 atoms): 252 s on 16 vCPUs (Intel Xeon).", "RPBE states of a free atom in the DFT code (1 atoms): 10 s on 8 vCPUs (AMD EPYC).", "RPBE points that settle a minimum, and its search for lower states, in the DFT code, 2 runs (65 atoms): 30 to 34 s each on one H100.", "RPBE points that settle a saddle, and its search for lower states, in the DFT code (65 atoms): 33 s on one H100."]}